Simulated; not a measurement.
{"formula": "La2YPt4Ge3", "space_group": "P-4m2", "property": "plasma frequency and Fermi velocity", "method": {"name": "r²SCAN", "program": "The DFT code and BoltzTraP2 26.3.1", "known_error": "In our tests on 28 metals, its plasma frequencies missed the measured ones by 13% in the median and were mostly too high, most of all in the magnets Fe and FeSn, at 1.7 and 2.6 times the measured."}, "notes": ["BoltzTraP2 interpolated the bands from 252 irreducible k-points. The sums over the Fermi surface are at 300 K, without spin–orbit coupling. The plasma frequency is Drude's, unscreened. All electrons are taken to have one mean free path λ, which isn't calculated. Correlations that make electrons heavier are left out."], "structure": {"cell": {"a": 4.328, "c": 11.166}, "sites": [["La", "2g", 0, 0.5, 0.2741], ["Y", "1a", 0, 0, 0], ["Pt", "1c", 0.5, 0.5, 0.5], ["Pt", "1d", 0, 0, 0.5], ["Pt", "2g", 0, 0.5, 0.8421], ["Ge", "1b", 0.5, 0.5, 0], ["Ge", "2g", 0, 0.5, 0.6202]], "relaxed_in": "r²SCAN", "starting_structure": "a calculated one from the Alexandria database"}, "values": {"plasma_frequency_eV": 3.43, "rms_fermi_velocity_1e5_m_per_s": 3.8, "resistivity_times_mean_free_path_1e-16_ohm_m2": 17.2, "lowest_plasma_frequency_eV": 3.15, "highest_plasma_frequency_eV": 3.56, "resistivity_times_mean_free_path_along_best_axis_1e-16_ohm_m2": 15.8, "resistivity_times_mean_free_path_along_worst_axis_1e-16_ohm_m2": 21.1}, "ground_state": {"method": "r²SCAN", "program": "dft", "energy_above_hull_meV_per_atom": 111, "magnetic_order": "none"}, "notes_on_the_results": {"notes": ["The plasma frequency is 3.56 eV in the ab plane and 3.15 along c, with a root mean square of 3.43. On their own k-mesh, these sums have 0.65 states per eV and atom at the Fermi level.", "The resistivity times λ is 15.8 × 10⁻¹⁶ Ω m² in the ab plane and 21.1 along c, with a harmonic mean of 17.2."]}, "run_times": {"this_property": ["r²SCAN single point with band energies (10 atoms, 256 k-points, bands at 50 k-points): 42 s on 4 vCPUs (Intel Xeon).", "r²SCAN single point with band energies, 4 runs (10 atoms, 256 k-points): from 12 s (bands at 105 k-points) to 52 s (bands at 320 k-points) on 16 vCPUs, summing to 98 s.", "BoltzTraP2, band interpolation and Boltzmann transport, 3 runs (10 atoms, 6 bands): from 2 s (50 irreducible k-points) to 3 s (252 irreducible k-points) on 4 vCPUs (Intel Xeon), summing to 8 s.", "Together these used 29 vCPU-minutes."]}}